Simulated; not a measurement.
{"series": "Responses to fields and strains: ZrO2 with n Ge on cation sites, in a cell of 32 formula units, as a (001) film at 0% strain", "what_changes": "the number n", "about": "These values are gathered from the members' own records, and the series may have further members that aren't given here. A pair of members is compared in the methods that have both. The methods disagree on it if two put it in opposite orders, each by more than any stated margin, and it's otherwise too close to tell if one is within that margin. Signs are counted likewise. A percentage is null where the mean size is within the margin. Agreement between methods doesn't show that they're right.", "quantities": [{"quantity": "the polar phase's static permittivity normal to the film", "methods_and_checks": ["DFT, for one domain at 0 K, from structures that the learned potential PET-MAD proposed. Each functional has its own relaxations. Against measurements, the static permittivity of stress-free cells in r²SCAN+rVV10 had errors of −31 to +145% (8 values) in HfO2 and its alloys and −11 to +27% (6 values) in ZrO2 and its alloys."], "members": [{"member": "n = 0 (Zr32O64)", "r²SCAN+rVV10": 26.7, "r²SCAN": 27.6, "PBEsol": 27.4, "LDA": 25.5}, {"member": "n = 2 (Zr30Ge2O64)", "r²SCAN+rVV10": 31.1, "r²SCAN": 32.3, "PBEsol": 31.4, "LDA": 29.2}], "agreement": {"margin": 0.3, "all methods": {"on_each_member's_sign": {"agree": 2, "disagree": 0}, "on_each_pair's_order": {"agree": 1, "disagree": 0}}, "r²SCAN against r²SCAN+rVV10": {"on_each_member's_sign": {"agree": 2, "disagree": 0}, "on_each_pair's_order": {"agree": 1, "disagree": 0}, "mean_difference": 1.05, "mean_absolute_difference_as_percent_of_the_mean_size": 3.6, "mean_absolute_difference_in_changes_between_members_as_percent_of_their_mean_size": 6.8}, "PBEsol against r²SCAN+rVV10": {"on_each_member's_sign": {"agree": 2, "disagree": 0}, "on_each_pair's_order": {"agree": 1, "disagree": 0}, "mean_difference": 0.5, "mean_absolute_difference_as_percent_of_the_mean_size": 1.7, "mean_absolute_difference_in_changes_between_members_as_percent_of_their_mean_size": 9.1}, "LDA against r²SCAN+rVV10": {"on_each_member's_sign": {"agree": 2, "disagree": 0}, "on_each_pair's_order": {"agree": 1, "disagree": 0}, "mean_difference": -1.55, "mean_absolute_difference_as_percent_of_the_mean_size": 5.4, "mean_absolute_difference_in_changes_between_members_as_percent_of_their_mean_size": 15.9}}}, {"quantity": "the polar phase's e33, in C/m²", "methods_and_checks": ["DFT, for one domain at 0 K, from structures that the learned potential PET-MAD proposed. Each functional has its own relaxations. Signs are for an axis along the polarisation, as counted from the fluorite structure. This quantity wasn't checked against measurements in HfO2 or ZrO2."], "members": [{"member": "n = 0 (Zr32O64)", "r²SCAN+rVV10": -1.66, "r²SCAN": -1.49, "PBEsol": -1.57, "LDA": -1.78}, {"member": "n = 2 (Zr30Ge2O64)", "r²SCAN+rVV10": -1.88, "r²SCAN": -1.74, "PBEsol": -1.76, "LDA": -1.95}], "agreement": {"margin": 0.015, "all methods": {"on_each_member's_sign": {"agree": 2, "disagree": 0}, "on_each_pair's_order": {"agree": 1, "disagree": 0}}, "r²SCAN against r²SCAN+rVV10": {"on_each_member's_sign": {"agree": 2, "disagree": 0}, "on_each_pair's_order": {"agree": 1, "disagree": 0}, "mean_difference": 0.155, "mean_absolute_difference_as_percent_of_the_mean_size": 8.8, "mean_absolute_difference_in_changes_between_members_as_percent_of_their_mean_size": 13.6}, "PBEsol against r²SCAN+rVV10": {"on_each_member's_sign": {"agree": 2, "disagree": 0}, "on_each_pair's_order": {"agree": 1, "disagree": 0}, "mean_difference": 0.105, "mean_absolute_difference_as_percent_of_the_mean_size": 5.9, "mean_absolute_difference_in_changes_between_members_as_percent_of_their_mean_size": 13.6}, "LDA against r²SCAN+rVV10": {"on_each_member's_sign": {"agree": 2, "disagree": 0}, "on_each_pair's_order": {"agree": 1, "disagree": 0}, "mean_difference": -0.095, "mean_absolute_difference_as_percent_of_the_mean_size": 5.4, "mean_absolute_difference_in_changes_between_members_as_percent_of_their_mean_size": 22.7}}}, {"quantity": "the polar phase's d33 with its plane clamped, in pm/V", "methods_and_checks": ["DFT, for one domain at 0 K, from structures that the learned potential PET-MAD proposed. Each functional has its own relaxations. Signs are for an axis along the polarisation, as counted from the fluorite structure. This quantity wasn't checked against measurements in HfO2 or ZrO2."], "members": [{"member": "n = 0 (Zr32O64)", "r²SCAN+rVV10": -4.42, "r²SCAN": -3.91, "PBEsol": -4.3, "LDA": -4.77}, {"member": "n = 2 (Zr30Ge2O64)", "r²SCAN+rVV10": -4.96, "r²SCAN": -4.61, "PBEsol": -4.81, "LDA": -5.13}], "agreement": {"margin": 0.05, "all methods": {"on_each_member's_sign": {"agree": 2, "disagree": 0}, "on_each_pair's_order": {"agree": 1, "disagree": 0}}, "r²SCAN against r²SCAN+rVV10": {"on_each_member's_sign": {"agree": 2, "disagree": 0}, "on_each_pair's_order": {"agree": 1, "disagree": 0}, "mean_difference": 0.43, "mean_absolute_difference_as_percent_of_the_mean_size": 9.2, "mean_absolute_difference_in_changes_between_members_as_percent_of_their_mean_size": 29.6}, "PBEsol against r²SCAN+rVV10": {"on_each_member's_sign": {"agree": 2, "disagree": 0}, "on_each_pair's_order": {"agree": 1, "disagree": 0}, "mean_difference": 0.135, "mean_absolute_difference_as_percent_of_the_mean_size": 2.9, "mean_absolute_difference_in_changes_between_members_as_percent_of_their_mean_size": 5.6}, "LDA against r²SCAN+rVV10": {"on_each_member's_sign": {"agree": 2, "disagree": 0}, "on_each_pair's_order": {"agree": 1, "disagree": 0}, "mean_difference": -0.26, "mean_absolute_difference_as_percent_of_the_mean_size": 5.5, "mean_absolute_difference_in_changes_between_members_as_percent_of_their_mean_size": 33.3}}}, {"quantity": "the tetragonal phase's static permittivity normal to the film, with its fourfold axis in the film's plane", "methods_and_checks": ["DFT, for one domain at 0 K, from structures that the learned potential PET-MAD proposed. Each functional has its own relaxations. Against measurements, the static permittivity of stress-free cells in r²SCAN+rVV10 had errors of −31 to +145% (8 values) in HfO2 and its alloys and −11 to +27% (6 values) in ZrO2 and its alloys."], "members": [{"member": "n = 0 (Zr32O64)", "r²SCAN+rVV10": 69.7, "r²SCAN": 81.7, "PBEsol": 76.4, "LDA": 58.3}, {"member": "n = 2 (Zr30Ge2O64)", "note": "In r²SCAN the tetragonal cell has distorted with the cell's own period, and only 53% of the Hf and Zr that could have eight bonds keep them. That can halve its permittivity. The other methods are in a less distorted form.", "r²SCAN+rVV10": 48.7, "r²SCAN": 44.7, "PBEsol": 51.6, "LDA": 47.1}], "agreement": {"margin": 0.6, "all methods": {"on_each_member's_sign": {"agree": 2, "disagree": 0}, "on_each_pair's_order": {"agree": 1, "disagree": 0}}, "r²SCAN against r²SCAN+rVV10": {"on_each_member's_sign": {"agree": 2, "disagree": 0}, "on_each_pair's_order": {"agree": 1, "disagree": 0}, "mean_difference": 4.0, "mean_absolute_difference_as_percent_of_the_mean_size": 13.5, "mean_absolute_difference_in_changes_between_members_as_percent_of_their_mean_size": 76.2}, "PBEsol against r²SCAN+rVV10": {"on_each_member's_sign": {"agree": 2, "disagree": 0}, "on_each_pair's_order": {"agree": 1, "disagree": 0}, "mean_difference": 4.8, "mean_absolute_difference_as_percent_of_the_mean_size": 8.1, "mean_absolute_difference_in_changes_between_members_as_percent_of_their_mean_size": 18.1}, "LDA against r²SCAN+rVV10": {"on_each_member's_sign": {"agree": 2, "disagree": 0}, "on_each_pair's_order": {"agree": 1, "disagree": 0}, "mean_difference": -6.5, "mean_absolute_difference_as_percent_of_the_mean_size": 11.0, "mean_absolute_difference_in_changes_between_members_as_percent_of_their_mean_size": 46.7}}}, {"quantity": "the monoclinic phase's static permittivity normal to the film, with its long axis (when stress-free) along the film's normal and its twofold axis in the film's plane", "methods_and_checks": ["DFT, for one domain at 0 K, from structures that the learned potential PET-MAD proposed. Each functional has its own relaxations. Against measurements, the static permittivity of stress-free cells in r²SCAN+rVV10 had errors of −31 to +145% (8 values) in HfO2 and its alloys and −11 to +27% (6 values) in ZrO2 and its alloys."], "members": [{"member": "n = 0 (Zr32O64)", "r²SCAN+rVV10": 16.4, "r²SCAN": 16.8, "PBEsol": 17.0, "LDA": 16.0}, {"member": "n = 2 (Zr30Ge2O64)", "r²SCAN+rVV10": 16.9, "r²SCAN": 17.5, "PBEsol": 17.6, "LDA": 16.4}], "agreement": {"margin": 0.2, "all methods": {"on_each_member's_sign": {"agree": 2, "disagree": 0}, "on_each_pair's_order": {"agree": 1, "disagree": 0}}, "r²SCAN against r²SCAN+rVV10": {"on_each_member's_sign": {"agree": 2, "disagree": 0}, "on_each_pair's_order": {"agree": 1, "disagree": 0}, "mean_difference": 0.5, "mean_absolute_difference_as_percent_of_the_mean_size": 3.0, "mean_absolute_difference_in_changes_between_members_as_percent_of_their_mean_size": 40.0}, "PBEsol against r²SCAN+rVV10": {"on_each_member's_sign": {"agree": 2, "disagree": 0}, "on_each_pair's_order": {"agree": 1, "disagree": 0}, "mean_difference": 0.65, "mean_absolute_difference_as_percent_of_the_mean_size": 3.9, "mean_absolute_difference_in_changes_between_members_as_percent_of_their_mean_size": 20.0}, "LDA against r²SCAN+rVV10": {"on_each_member's_sign": {"agree": 2, "disagree": 0}, "on_each_pair's_order": {"agree": 1, "disagree": 0}, "mean_difference": -0.45, "mean_absolute_difference_as_percent_of_the_mean_size": 2.7, "mean_absolute_difference_in_changes_between_members_as_percent_of_their_mean_size": 20.0}}}]}